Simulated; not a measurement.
{"formula": "SrAl2(PO4)2F2", "space_group": "P2_12_12_1", "property": "Seebeck coefficient against doping and temperature", "of": {"carriers": "holes"}, "method": {"name": "Boltzmann equation at a constant relaxation time, on HSE06's bands with spin–orbit coupling, as our own script fitted them to its levels and r²SCAN's", "program": "The DFT code and BoltzTraP2 26.3.1", "known_error": "In our only tests with gaps over 1 eV in r²SCAN, on three oxides and TiCoSb, whose gaps reach 2.2 eV, it fell short of all 14 measured coefficients, typically by a third. Our checks add no k-points between the lines that a note describes, so a value can occasionally be off by several times what they show, above all where many bands cross near an edge, as in a supercell."}, "notes": ["Each mass is that of one parabolic band with as many holes and the same conductivity or Seebeck coefficient.", "The values without an axis are for grains of all orientations side by side.", "While one sign of carrier conducts, the coefficient depends on how the relaxation time changes with energy, and not on its length. The second set of values has scattering in proportion to the density of states, which in doped crystals missed measurements by more, nearly always falling short, and sometimes had the wrong sign.", "Doping only moves the Fermi level in the static crystal's bands, which is crude at 10²¹ per cm³. Phonon drag and polarons are left out, and whether the crystal can be so doped or so heated isn't calculated.", "The remaining notes are on the crystal's structure and ground state.", "The gap in r²SCAN is typically 20 to 30% too narrow, by our tests."], "caution": "Some of these results are doubtful; see the notes after them.", "values": {"net_doping_per_cm3": [1e+18, 1e+19, 1e+20, 1e+21], "seebeck_coefficient_microvolt_per_K": {"300 K": [740, 542, 345, 156], "600 K": [808, 609, 411, 214], "900 K": [838, 639, 441, 242]}, "seebeck_coefficient_with_scattering_by_density_of_states_microvolt_per_K": {"300 K": [714, 516, 320, 137], "600 K": [784, 586, 388, 192], "900 K": [818, 619, 421, 222]}, "seebeck_coefficient_by_axis_microvolt_per_K": {"a": {"300 K": [758, 560, 362, 168], "600 K": [819, 620, 422, 224], "900 K": [845, 646, 448, 248]}, "b": {"300 K": [712, 514, 318, 141], "600 K": [796, 598, 400, 207], "900 K": [837, 638, 440, 244]}, "c": {"300 K": [708, 510, 312, 125], "600 K": [772, 573, 375, 178], "900 K": [807, 609, 410, 212]}}, "conductivity_over_relaxation_time_1e18_per_ohm_m_s": {"300 K": [0.003, 0.03, 0.29, 2.6], "600 K": [0.0023, 0.023, 0.23, 2.2], "900 K": [0.0018, 0.018, 0.18, 1.7]}, "conductivity_over_relaxation_time_by_axis_1e18_per_ohm_m_s": {"a": {"300 K": [0.0056, 0.056, 0.56, 5.4], "600 K": [0.0049, 0.049, 0.49, 4.7], "900 K": [0.0041, 0.041, 0.41, 3.9]}, "b": {"300 K": [0.0011, 0.011, 0.1, 0.8], "600 K": [0.00069, 0.0069, 0.069, 0.63], "900 K": [0.00054, 0.0054, 0.054, 0.51]}, "c": {"300 K": [0.0022, 0.022, 0.22, 1.7], "600 K": [0.0013, 0.013, 0.13, 1.1], "900 K": [0.00089, 0.0089, 0.088, 0.8]}}, "fermi_level_below_the_valence_band_top_eV": {"300 K": [-0.17, -0.11, -0.05, 0.02], "600 K": [-0.39, -0.27, -0.15, -0.02], "900 K": [-0.62, -0.44, -0.26, -0.08]}, "conductivity_mass_in_electron_masses": {"300 K": [9.5, 9.5, 9.6, 11], "600 K": [12, 12, 12, 13], "900 K": [15, 15, 15, 16]}, "seebeck_mass_in_electron_masses": {"300 K": [6.8, 6.8, 6.7, 6.5], "600 K": [5.7, 5.7, 5.7, 5.4], "900 K": [4.8, 4.8, 4.8, 4.6]}, "highest_power_factor_over_relaxation_time_1e10_W_per_m_K2_s": {"300 K": 6.4, "600 K": 9.9, "900 K": 10}, "doping_at_that_power_factor_per_cm3": {"300 K": 9e+20, "600 K": 1e+21, "900 K": 1e+21}, "seebeck_coefficient_at_that_power_factor_microvolt_per_K": {"300 K": 168, "600 K": 214, "900 K": 242}, "gap_of_these_bands_eV": 7.49}, "structure": {"cell": {"a": 4.668, "b": 12.029, "c": 12.206}, "sites": [["Sr", "4a", 0.2473, 0.0042, 0.2633], ["Al", "4a", 0.0054, 0.1439, 0.5021], ["Al", "4a", 0.2475, 0.2499, 0.1067], ["P", "4a", 0.0278, 0.5345, 0.4993], ["P", "4a", 0.2459, 0.2599, 0.7165], ["O", "4a", 0.0118, 0.8058, 0.7188], ["O", "4a", 0.0324, 0.7936, 0.2933], ["O", "4a", 0.092, 0.1055, 0.0948], ["O", "4a", 0.0983, 0.6045, 0.6026], ["O", "4a", 0.1305, 0.6424, 0.1494], ["O", "4a", 0.1506, 0.1618, 0.644], ["O", "4a", 0.2003, 0.9518, 0.9593], ["O", "4a", 0.214, 0.5262, 0.9528], ["F", "4a", 0.0165, 0.2919, 0.9937], ["F", "4a", 0.2145, 0.2632, 0.4614]], "relaxed_in": "r²SCAN", "starting_structure": "a measured one from the Crystallography Open Database"}, "ground_state": {"method": "r²SCAN", "program": "dft", "energy_above_hull_meV_per_atom": 0, "magnetic_order": "none"}, "notes_on_the_results": {"notes": ["The holes are so heavy that they may hop rather than move in bands, which the calculation assumes.", "The bands are r²SCAN's, corrected by a fit to HSE06's own levels at 34 k-points. Near the edges the fit misses a point that is left out of it by about 1 meV, on average.", "The bands have a gap of 7.49 eV, against a gap of 6.32 eV in r²SCAN with spin–orbit coupling.", "The sums count the calculated bands' states within 1.2 eV of the band edges, with BoltzTraP2's limit on the Fermi function's argument (fd._FD_XMAX) set to 60. For the second set, our script finds the mean squared velocity at each energy in bins of 0.005 meV, on up to eight randomly shifted k-meshes.", "BoltzTraP2 interpolated the bands from 154 k-points that symmetry leaves distinct, and misses further points near the edges by about 1 meV. The crystal's lattice planes lie up to 12.2 Å apart, so each k-point near a band edge was put on a line of 12 across the zone, at right angles to those planes. As a check, the sums were repeated with lines of half as many, and with a Fourier series that is smoother from one line to the next, each time with other random shifts. That changes the given tables of Seebeck coefficients and conductivities by 5% or less, with a coefficient's size taken as at least 86 μV/K and at most 500.", "The highest power factor is sought among the dopings of 10¹⁷ to 10²¹ per cm³ that give the coefficient the carriers' own sign, and leave the Fermi level within 0.5 eV of the gap. At 600 and 900 K it is still rising at one of those limits."]}, "run_times": {"this_property": ["r²SCAN+SOC single point with band energies, 5 runs (60 atoms, 12 k-points): from 2.0 min (bands at 4 k-points) to 4.5 min (bands at 29 k-points) on 16 vCPUs (Intel Xeon), summing to 17 min.", "Gaussian-process model of a hybrid's correction to the bands, 3 runs: 1 s each on 4 vCPUs (AMD EPYC), summing to 3 s.", "HSE06+SOC single point with band energies, 5 runs (60 atoms, 6 k-points, bands at 6 k-points, light settings): 16 to 21 min each on 16 vCPUs (Intel Xeon), summing to 90 min.", "r²SCAN+SOC single point with band energies, 3 runs (60 atoms, 12 k-points): from 6.4 min to 7.2 min (both of those: bands at 33 k-points) on 16 vCPUs (Intel Xeon), summing to 20 min.", "BoltzTraP2, band interpolation and Boltzmann transport, 3 runs (60 atoms, 56 bands): from 25 s (154 irreducible k-points) to 33 s (100 irreducible k-points) on 4 vCPUs (AMD EPYC), summing to 90 s.", "Together these used 34 vCPU-hours."]}}